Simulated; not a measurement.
{"formula": "KOs2O6", "space_group": "Fd-3m", "property": "sound speeds, the Debye temperature, and rough estimates of the thermal conductivity", "method": {"name": "Christoffel's equation for sound, starting from the crystal as relaxed in r²SCAN", "program": "VASP 6.6.1", "in_general": "The elastic constants, from strained cells in the ground state's own method, give the speeds and the Debye temperature. Cahill's model gives the conductivity of a glass, and Slack's formula a rough one for the crystal, with no scattering calculated and the anharmonicity guessed from Poisson's ratio. In our test on 51 measured crystals, with r²SCAN's elastic constants, Slack's was typically off by a factor of 2.6, either way. The ground state's own program gives the stresses. Our own scripts fit the elastic constants to them, and apply the published formulas.", "caveats": ["The ground state's runs didn't search the filling of the open d or f shell, so a state of lower energy, perhaps with a gap, may have been missed."]}, "structure": {"origin_choice": 2, "cell": {"a": 10.095}, "sites": [["K", "8a", 0.125, 0.125, 0.125], ["Os", "16d", 0.5, 0.5, 0.5], ["O", "48f", 0.4329, 0.125, 0.125]], "relaxed_in": "r²SCAN", "starting_structure": "a measured one from the Crystallography Open Database"}, "values": {"longitudinal_sound_speed_of_a_polycrystal_in_km/s": null, "shear_sound_speed_of_a_polycrystal_in_km/s": null, "Debye_mean_of_the_sound_speeds_in_km/s": null, "highest_sound_speed_in_any_direction_in_km/s": null, "lowest_sound_speed_in_any_direction_in_km/s": null, "acoustic_impedance_of_a_polycrystal_in_MRayl": null, "Debye_temperature_from_the_elastic_constants_in_K": null, "least_lattice_thermal_conductivity_at_300_K_by_Cahill's_model_in_W/(m_K)": null, "lattice_thermal_conductivity_at_300_K_by_Slack's_formula_in_W/(m_K)": null}, "notes_on_the_results": {"notes": ["Sound, from the elastic constants by VASP's r²SCAN: not settled, since a strained cell's calculation failed."]}, "run_times": {"this_calculation": ["The learned potential PET-OMat, finite-difference Hessian to precondition DFT's relaxation, 2 runs (36 atoms): 16 to 18 s each on 4 vCPUs (AMD EPYC).", "VASP, r²SCAN relaxation in a fixed cell for the elastic constants, unfinished (36 atoms, 384 k-points, spin-polarised): 10 h on 32 vCPUs (AMD EPYC).", "Together these used 320 vCPU-hours."]}}